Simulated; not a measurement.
{"formula": "CdC7H2O6·3H2O", "space_group": "P1", "property": "Raman spectrum", "method": {"name": "harmonic modes at Γ, from force constants, Born charges and Raman tensors by perturbation theory in r²SCAN, with Placzek's formula for a powder's areas at 532 nm and 300 K, off resonance", "program": "The DFT code, with our own scripts for the modes, their symmetries and their areas", "known_error": "In our tests on 40 insulators, half of 110 measured Raman lines were met within 1.4%, and nine in ten within 7%; the line of largest area was the one that is measured strongest in 8 of 10 crystals (whose spectra we took from memory), and no efficiency was set against a measured one."}, "notes": ["Strongest means of largest area. Widths aren't calculated, and a narrow line may stand taller.", "Only a few kinds of bond are examined in naming a mode's motion, so it may also stretch others.", "Polar modes are given at their transverse frequencies, with only the Raman area that is scattered within about 15 cm⁻¹ of those. Their longitudinal and oblique waves scatter at other frequencies, and are left out of the lines, the total and the shares.", "Stability away from Γ wasn't calculated.", "The remaining notes are on the crystal's structure and ground state.", "The gap in r²SCAN is typically 20 to 30% too narrow, by our tests."], "caution": "Some of these results are doubtful; see the notes after them.", "values": {"lines_allowed_by_symmetry": 72, "strongest_line_cm-1": 1423, "strongest_line_percent_of_area": 9, "strongest_line_efficiency_1e-9_per_cm_per_sr": 84, "total_efficiency_1e-9_per_cm_per_sr": 910, "lines": [{"frequency_cm-1": 78, "symmetry": "A", "area_percent_of_strongest": 35, "kinetic_energy_and_motion": "O 44%, C 27%, Cd 26%"}, {"frequency_cm-1": 81, "symmetry": "A", "area_percent_of_strongest": 64, "kinetic_energy_and_motion": "O 63%, Cd 18%"}, {"frequency_cm-1": 97, "symmetry": "A", "area_percent_of_strongest": 17, "kinetic_energy_and_motion": "O 68%, C 16%"}, {"frequency_cm-1": 101, "symmetry": "A", "area_percent_of_strongest": 43, "kinetic_energy_and_motion": "O 72%, Cd 16%"}, {"frequency_cm-1": 111, "symmetry": "A", "area_percent_of_strongest": 65, "kinetic_energy_and_motion": "O 70%, C 16%"}, {"frequency_cm-1": 117, "symmetry": "A", "area_percent_of_strongest": 34, "kinetic_energy_and_motion": "O 72%; shifts H₂O groups"}, {"frequency_cm-1": 121, "symmetry": "A", "area_percent_of_strongest": 24, "kinetic_energy_and_motion": "O 71%"}, {"frequency_cm-1": 132, "symmetry": "A", "area_percent_of_strongest": 21, "kinetic_energy_and_motion": "O 89%; bends C₇H₂O₆ groups"}, {"frequency_cm-1": 139, "symmetry": "A", "area_percent_of_strongest": 12, "kinetic_energy_and_motion": "O 70%"}, {"frequency_cm-1": 156, "symmetry": "A", "area_percent_of_strongest": 19, "kinetic_energy_and_motion": "O 61%, C 28%"}, {"frequency_cm-1": 161, "symmetry": "A", "area_percent_of_strongest": 9, "kinetic_energy_and_motion": "O 54%, Cd 25%, C 16%"}, {"frequency_cm-1": 176, "symmetry": "A", "area_percent_of_strongest": 10, "kinetic_energy_and_motion": "O 76%, C 16%"}, {"frequency_cm-1": 184, "symmetry": "A", "area_percent_of_strongest": 9, "kinetic_energy_and_motion": "O 56%, C 33%"}, {"frequency_cm-1": 192, "symmetry": "A", "area_percent_of_strongest": 22, "kinetic_energy_and_motion": "O 56%, C 32%"}, {"frequency_cm-1": 208, "symmetry": "A", "area_percent_of_strongest": 7, "kinetic_energy_and_motion": "O 63%, C 28%; bends C₇H₂O₆ groups"}, {"frequency_cm-1": 220, "symmetry": "A", "area_percent_of_strongest": 7, "kinetic_energy_and_motion": "O 72%, C 20%"}, {"frequency_cm-1": 227, "symmetry": "A", "area_percent_of_strongest": 12, "kinetic_energy_and_motion": "O 83%"}, {"frequency_cm-1": 231, "symmetry": "A", "area_percent_of_strongest": 4, "kinetic_energy_and_motion": "O 77%"}, {"frequency_cm-1": 251, "symmetry": "A", "area_percent_of_strongest": 4, "kinetic_energy_and_motion": "O 84%; shifts H₂O groups"}, {"frequency_cm-1": 280, "symmetry": "A", "area_percent_of_strongest": 8, "kinetic_energy_and_motion": "O 79%; bends C₇H₂O₆ groups"}, {"frequency_cm-1": 312, "symmetry": "A", "area_percent_of_strongest": 4, "kinetic_energy_and_motion": "O 82%; shifts H₂O groups"}, {"frequency_cm-1": 332, "symmetry": "A", "area_percent_of_strongest": 23, "kinetic_energy_and_motion": "O 83%; shifts H₂O groups"}, {"frequency_cm-1": 387, "symmetry": "A", "area_percent_of_strongest": 7, "kinetic_energy_and_motion": "O 75%, C 21%; bends C₇H₂O₆ groups"}, {"frequency_cm-1": 410, "symmetry": "A", "area_percent_of_strongest": "<1", "kinetic_energy_and_motion": "O 70%, C 28%; bends C₇H₂O₆ groups"}, {"frequency_cm-1": 457, "symmetry": "A", "area_percent_of_strongest": 4, "kinetic_energy_and_motion": "H 88%; turns H₂O groups"}, {"frequency_cm-1": 465, "symmetry": "A", "area_percent_of_strongest": 3, "kinetic_energy_and_motion": "H 83%; turns H₂O groups"}, {"frequency_cm-1": 478, "symmetry": "A", "area_percent_of_strongest": 2, "kinetic_energy_and_motion": "C 46%, O 42%; bends C₇H₂O₆ groups"}, {"frequency_cm-1": 483, "symmetry": "A", "area_percent_of_strongest": 1, "kinetic_energy_and_motion": "O 48%, C 40%; bends C₇H₂O₆ groups"}, {"frequency_cm-1": 513, "symmetry": "A", "area_percent_of_strongest": 1, "kinetic_energy_and_motion": "C 53%, O 40%; bends C₇H₂O₆ groups"}, {"frequency_cm-1": 544, "symmetry": "A", "area_percent_of_strongest": 16, "kinetic_energy_and_motion": "O 56%, C 36%; bends C₇H₂O₆ groups"}, {"frequency_cm-1": 555, "symmetry": "A", "area_percent_of_strongest": 4, "kinetic_energy_and_motion": "C 63%, O 29%; bends C₇H₂O₆ groups"}, {"frequency_cm-1": 569, "symmetry": "A", "area_percent_of_strongest": 2, "kinetic_energy_and_motion": "H 85%; turns H₂O groups"}, {"frequency_cm-1": 621, "symmetry": "A", "area_percent_of_strongest": 3, "kinetic_energy_and_motion": "H 56%, O 23%, C 21%"}, {"frequency_cm-1": 644, "symmetry": "A", "area_percent_of_strongest": 2, "kinetic_energy_and_motion": "H 47%, O 31%, C 22%; bends C₇H₂O₆ groups"}, {"frequency_cm-1": 686, "symmetry": "A", "area_percent_of_strongest": 2, "kinetic_energy_and_motion": "H 94%; turns H₂O groups"}, {"frequency_cm-1": 715, "symmetry": "A", "area_percent_of_strongest": "<1", "kinetic_energy_and_motion": "H 80%; turns H₂O groups"}, {"frequency_cm-1": 726, "symmetry": "A", "area_percent_of_strongest": 1, "kinetic_energy_and_motion": "H 53%, C 37%; bends C₇H₂O₆ groups"}, {"frequency_cm-1": 740, "symmetry": "A", "area_percent_of_strongest": 1, "kinetic_energy_and_motion": "C 47%, O 41%; bends C₇H₂O₆ groups"}, {"frequency_cm-1": 758, "symmetry": "A", "area_percent_of_strongest": 3, "kinetic_energy_and_motion": "H 77%; turns H₂O groups"}, {"frequency_cm-1": 798, "symmetry": "A", "area_percent_of_strongest": 7, "kinetic_energy_and_motion": "C 58%, O 26%, H 16%; bends C₇H₂O₆ groups"}, {"frequency_cm-1": 807, "symmetry": "A", "area_percent_of_strongest": 3, "kinetic_energy_and_motion": "C 69%, H 20%; bends C₇H₂O₆ groups"}, {"frequency_cm-1": 813, "symmetry": "A", "area_percent_of_strongest": 9, "kinetic_energy_and_motion": "C 51%, O 28%, H 21%; bends C₇H₂O₆ groups"}, {"frequency_cm-1": 820, "symmetry": "A", "area_percent_of_strongest": 10, "kinetic_energy_and_motion": "H 62%, O 21%, C 17%; turns H₂O groups"}, {"frequency_cm-1": 859, "symmetry": "A", "area_percent_of_strongest": 1, "kinetic_energy_and_motion": "H 81%; turns H₂O groups"}, {"frequency_cm-1": 906, "symmetry": "A", "area_percent_of_strongest": 3, "kinetic_energy_and_motion": "H 53%, C 45%; bends C₇H₂O₆ groups"}, {"frequency_cm-1": 925, "symmetry": "A", "area_percent_of_strongest": "<1", "kinetic_energy_and_motion": "H 73%, C 26%; bends C₇H₂O₆ groups"}, {"frequency_cm-1": 947, "symmetry": "A", "area_percent_of_strongest": 3, "kinetic_energy_and_motion": "O 52%, C 45%; stretches C–C"}, {"frequency_cm-1": 960, "symmetry": "A", "area_percent_of_strongest": 17, "kinetic_energy_and_motion": "C 71%, O 18%; stretches C–C"}, {"frequency_cm-1": 984, "symmetry": "A", "area_percent_of_strongest": 11, "kinetic_energy_and_motion": "O 40%, C 33%, H 27%"}, {"frequency_cm-1": 1133, "symmetry": "A", "area_percent_of_strongest": 1, "kinetic_energy_and_motion": "C 35%, O 34%, H 31%"}, {"frequency_cm-1": 1145, "symmetry": "A", "area_percent_of_strongest": 29, "kinetic_energy_and_motion": "C 46%, H 31%, O 23%"}, {"frequency_cm-1": 1249, "symmetry": "A", "area_percent_of_strongest": "<1", "kinetic_energy_and_motion": "H 48%, C 43%; bends C₇H₂O₆ groups"}, {"frequency_cm-1": 1339, "symmetry": "A", "area_percent_of_strongest": 25, "kinetic_energy_and_motion": "C 55%, H 27%, O 18%; stretches C–O symmetrically"}, {"frequency_cm-1": 1372, "symmetry": "A", "area_percent_of_strongest": 3, "kinetic_energy_and_motion": "C 58%, O 41%; stretches C–O symmetrically"}, {"frequency_cm-1": 1423, "symmetry": "A", "area_percent_of_strongest": 100, "kinetic_energy_and_motion": "C 71%, O 27%; stretches C–O symmetrically"}, {"frequency_cm-1": 1444, "symmetry": "A", "area_percent_of_strongest": 3, "kinetic_energy_and_motion": "C 86%; stretches C–C"}, {"frequency_cm-1": 1561, "symmetry": "A", "area_percent_of_strongest": 20, "kinetic_energy_and_motion": "C 63%, O 25%; stretches C–O"}, {"frequency_cm-1": 1589, "symmetry": "A", "area_percent_of_strongest": 35, "kinetic_energy_and_motion": "C 89%; stretches C–C antisymmetrically"}, {"frequency_cm-1": 1607, "symmetry": "A", "area_percent_of_strongest": 22, "kinetic_energy_and_motion": "C 50%, H 35%"}, {"frequency_cm-1": 1625, "symmetry": "A", "area_percent_of_strongest": 19, "kinetic_energy_and_motion": "C 69%, O 24%; stretches C–O antisymmetrically"}, {"frequency_cm-1": 1643, "symmetry": "A", "area_percent_of_strongest": 8, "kinetic_energy_and_motion": "H 82%; bends H₂O groups"}, {"frequency_cm-1": 1650, "symmetry": "A", "area_percent_of_strongest": 20, "kinetic_energy_and_motion": "H 53%, C 34%; bends H₂O groups"}, {"frequency_cm-1": 1672, "symmetry": "A", "area_percent_of_strongest": 58, "kinetic_energy_and_motion": "C 66%, H 26%"}, {"frequency_cm-1": 1699, "symmetry": "A", "area_percent_of_strongest": 25, "kinetic_energy_and_motion": "H 70%, C 22%; bends H₂O groups"}, {"frequency_cm-1": 3211, "symmetry": "A", "area_percent_of_strongest": 14, "kinetic_energy_and_motion": "H 92%; stretches C–H"}, {"frequency_cm-1": 3254, "symmetry": "A", "area_percent_of_strongest": 15, "kinetic_energy_and_motion": "H 92%; stretches C–H"}, {"frequency_cm-1": 3374, "symmetry": "A", "area_percent_of_strongest": 24, "kinetic_energy_and_motion": "H 94%; stretches O–H"}, {"frequency_cm-1": 3455, "symmetry": "A", "area_percent_of_strongest": 8, "kinetic_energy_and_motion": "H 95%; stretches O–H"}, {"frequency_cm-1": 3480, "symmetry": "A", "area_percent_of_strongest": 54, "kinetic_energy_and_motion": "H 95%; stretches O–H"}, {"frequency_cm-1": 3490, "symmetry": "A", "area_percent_of_strongest": 23, "kinetic_energy_and_motion": "H 94%; stretches O–H"}, {"frequency_cm-1": 3571, "symmetry": "A", "area_percent_of_strongest": 6, "kinetic_energy_and_motion": "H 93%; stretches O–H antisymmetrically"}, {"frequency_cm-1": 3712, "symmetry": "A", "area_percent_of_strongest": 8, "kinetic_energy_and_motion": "H 94%; stretches O–H"}], "optical_modes_by_where_symmetry_allows_them": {"Raman and infrared": "72A"}, "mean_electronic_permittivity": 2.81}, "structure": {"cell": {"a": 5.35, "b": 6.273, "c": 8.14, "alpha": 97.94, "beta": 105.17, "gamma": 110.21}, "sites": [["Cd", "1a", -0.007, -0.0023, -0.0055], ["H", "1a", 0.0272, 0.4537, 0.5023], ["H", "1a", 0.0797, 0.4461, 0.9478], ["H", "1a", 0.3439, 0.1763, 0.7416], ["H", "1a", 0.3877, 0.1772, 0.559], ["H", "1a", 0.3712, 0.755, 0.8259], ["H", "1a", 0.4959, 0.5662, 0.7884], ["H", "1a", 0.6671, 0.9651, 0.5878], ["H", "1a", 0.7989, 0.292, 0.7973], ["C", "1a", 0.2953, 0.8219, 0.2544], ["C", "1a", 0.5007, 0.724, 0.3416], ["C", "1a", 0.6772, 0.8168, 0.5097], ["C", "1a", 0.6815, 0.2567, 0.1595], ["C", "1a", 0.6944, 0.4524, 0.2962], ["C", "1a", 0.8804, 0.5347, 0.4622], ["C", "1a", 0.8811, 0.7252, 0.5816], ["O", "1a", 0.0524, 0.8097, 0.7366], ["O", "1a", 0.1384, 0.7182, 0.097], ["O", "1a", 0.3001, 1.0039, 0.3409], ["O", "1a", 0.4566, 0.2694, 0.681], ["O", "1a", 0.4712, 0.1684, 0.0223], ["O", "1a", 0.504, 0.5416, 0.2355], ["O", "1a", 0.5422, 0.7238, 0.8559], ["O", "1a", 0.8911, 0.2033, 0.1984], ["O", "1a", 0.9878, 0.2983, 0.8562]], "relaxed_in": "r²SCAN", "starting_structure": "a measured one from the Crystallography Open Database"}, "ground_state": {"method": "r²SCAN", "program": "dft", "energy_above_hull_meV_per_atom": 148, "magnetic_order": "none"}, "notes_on_the_results": {"notes": ["The line at 111 cm⁻¹ is 65% as strong as the strongest, so the calculation's error could make them change places.", "In the vibration at 1423 cm⁻¹, with the largest move of an atom taken as 0.1 Å, the first-order changes of length include −0.03 to +0.10 Å for C–O (1.24 to 1.34 Å long, and changing most at 1.26), −0.15 to +0.01 Å for C–C (1.35 to 1.51 Å long, and changing most at 1.51) and −0.03 to 0.00 Å for Cd–O (2.26 to 2.41 Å long, and changing most at 2.26).", "For the three strongest lines, the sites with at least 15% of the kinetic energy are: C4 (25%) and C1 (22%) in the A line at 1423 cm⁻¹; O1 (20%) in the A line at 111 cm⁻¹; Cd (18%) in the A line at 81 cm⁻¹. An element's sites are numbered in the structure's order."]}, "run_times": {"this_property": ["r²SCAN DFPT Γ-point phonons, permittivity and Born charges with their ground state (25 atoms, 48 k-points, further k-points of its own for the field's response): 58 s on 16 vCPUs (AMD EPYC).", "r²SCAN DFPT Raman tensors and χ⁽²⁾ with their ground state (25 atoms, 18 k-points, 48-point k-mesh for the density and further k-points of its own for the field's response): 83 s on 16 vCPUs (AMD EPYC).", "Together these used 38 vCPU-minutes."]}}